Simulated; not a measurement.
{"formula": "ZrO2", "space_group": "Fm-3m", "property": "Bader charges", "method": {"name": "r²SCAN, with Bader's analysis of the density", "program": "our DFT code", "known_error": "In our tests on over 100 crystals, our DFT code's and VASP's mean charges of an element differed by 0.01 e in the median, and by about 0.3 e at most, in perchlorates, where our DFT code's match a calculation with all the electrons."}, "notes": ["A Bader charge is not an oxidation state: in a salt it's usually smaller, and in an alloy it also counts how the atoms share the space.", "Our own script averages the atoms' charges, and gives any maximum of the density on a bond between two like atoms of a non-metal or metalloid to those atoms.", "The remaining notes are on the crystal's structure and ground state.", "A real form can lie above another if it is made at high pressure or temperature. DFT can also misrank two forms, as r²SCAN puts rutile above anatase, and hcp Co above bcc.", "The gap in r²SCAN is typically 20 to 30% too narrow, by our tests."], "values": {"mean_charges_e": {"Zr": 2.72, "O": -1.36}, "mean_basin_volumes_Å3": {"Zr": 9.7, "O": 11.6}}, "structure": {"cell": {"a": 5.089}, "sites": [["Zr", "4a", 0, 0, 0], ["O", "8c", 0.25, 0.25, 0.25]], "relaxed_in": "r²SCAN", "starting_structure": "a measured one from the Crystallography Open Database"}, "ground_state": {"method": "r²SCAN", "program": "our DFT code", "energy_above_hull_meV_per_atom": 56, "magnetic_order": "none"}, "notes_on_the_results": {"notes": ["The remaining notes are on the crystal's structure and ground state.", "The crystal lies 56 meV per atom above another structure of this formula, a measured one (COD 2300296) in space group P2_1/c."]}, "run_times": {"this_property": ["Our DFT code, r²SCAN single point with Bader charges (3 atoms, 11×11×11 k-mesh): 2 s on 4 vCPUs (AMD EPYC)."]}}